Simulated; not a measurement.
{"subject": "Zn₂SnO₄ with Zr on 6.25% of the Sn sites (7.7×10²⁰ cm⁻³)", "series": ["Dopants on 6.25% of the Sn sites of Zn₂SnO₄ (7.7×10²⁰ cm⁻³)", "Zr on Sn in Zn₂SnO₄"], "host": {"name": "Zn₂SnO₄", "space_group": "P4_122", "conventional_vectors_ang": {"a": [6.133, 0.0, 0.0], "b": [0.0, 6.133, 0.0], "c": [0.0, 0.0, 8.615]}, "about": "Its lattice was relaxed beforehand in our DFT code, with r²SCAN. It's an inverse spinel with its octahedral Zn and Sn ordered.", "conduction_edge_at": "Γ", "valence_edge_at": "0.56 of the way from Γ to Z"}, "cell": {"about": "One neutral dopant in a periodic cell with the undoped lattice, so the dopants form an ordered array, all of them substitutional, with no pairs, clusters or compensating defects. It doesn't show whether so much can be dissolved, or how much of it would be active in a real sample. In particular, one neutral dopant can't form a negative DX centre by taking another's electron.", "formula": "Zn32Sn15O64Zr", "nearest_dopants_apart_ang": 12.2, "vectors_ang": [[6.133, 6.133, 8.615], [6.133, -6.133, -8.615], [-6.133, 6.133, -8.615]]}, "structure": {"method": "r²SCAN in VASP 6.6.1 (our patched build), on a k-mesh of 3×3×3, through Γ, with our own optimiser. PBEsol first relaxed 6 starts with no symmetry in a cell of 56 atoms: the dopant on its site, with its neighbours moved out or in, with a bond broken in either of two ways, and shaken. r²SCAN then relaxed the lowest few there, each with the symmetry that it nearly had, and the best once more with no symmetry and a bond stretched. The lowest, and up to three others that might be lower at this concentration, were then relaxed in this cell. A form with less symmetry is taken only if it's lower by about 0.03 eV. In r²SCAN, a dopant whose valence differs from the replaced atom's began with a moment, and unless one is given lost it, or was lower without it. A hybrid's own relaxation, which wasn't run, might trap a carrier that this leaves free.", "site": "Sn site, beside 6 O", "point_group": "2", "keeps_the_site's_symmetry": true, "dopant's_move_ang": 0.09, "bonds_ang": ["O 2.023", "O 2.023", "O 2.105", "O 2.105", "O 2.198", "O 2.198"], "the_replaced_atom's_bonds_ang": ["O 2.035", "O 2.035", "O 2.080", "O 2.080", "O 2.112", "O 2.112"], "atoms_near_the_dopant_ang": ["Zr 0.000 0.000 0.000", "O 1.527 -1.327 0.036", "O -1.527 -1.327 -0.036", "O 0.133 0.253 2.086", "O -0.133 0.253 -2.086", "O 1.506 1.599 0.089", "O -1.506 1.599 -0.088", "Zn -3.065 0.061 0.002", "Zn 3.065 0.061 -0.002", "Zn 1.705 -1.338 2.171", "Zn -1.705 -1.338 -2.171", "Sn 1.628 1.739 2.146", "Sn -1.628 1.739 -2.146", "Zn -1.528 -2.940 1.093", "Zn 1.528 -2.940 -1.093", "Zn -1.507 0.221 3.239", "Zn 1.507 0.221 -3.239", "O 2.999 0.226 2.096", "O -2.999 0.226 -2.096", "O 0.142 -2.909 2.233", "O -0.142 -2.908 -2.233", "Zn -1.518 3.227 1.066", "Zn 1.518 3.227 -1.065", "O 3.124 0.228 -2.100", "O -3.124 0.228 2.100", "O 0.136 3.226 2.236", "O -0.136 3.226 -2.236"]}, "lattice_strain": {"method": "r²SCAN in VASP 6.6.1 (our patched build): the doped cell's stress, less the undoped cell's and corrected for the plane waves' cutoff and the forces left on its atoms, over the host's stiffness. This is the strain that would free the cell, to first order, averaged over the dopant's orientations. It includes the free carriers' own effect. The bands below are at the undoped lattice, and the gap's further change is the undoped host's under this strain, in r²SCAN.", "known_error": "Against measured lattices, for 17 dopants in Si, Ge, diamond, GaAs, GaSb and two oxides, the median error in the strain over the dopants' density was 0.25 Å³, or 9%, with every sign right, which passed our check. In those oxides, Nb's in SrTiO₃ was 1% too large, and Sn's in In₂O₃ 37% too small. It has no layered host.", "mean_linear_strain_percent": 0.043, "by_axis_percent": {"across c": 0.055, "along c": 0.021}, "linear_strain_over_the_dopants'_density_ang3": 0.56, "gap's_further_change_eV": -0.005}, "bands": {"method": "Each method is a self-consistent run in VASP 6.6.1 (our patched build) on the structure above, with a Gaussian smearing of 0.08 eV and no spin–orbit coupling. Our own script unfolds its orbitals by projecting them on the host's Bloch states. A doped cell's band edge is where most of the weight of the host's edge state has gone, so the dopant's own states may lie in the gap beyond it. Where the dopant splits degenerate states, an edge or valley is the mean of those that fold onto one k-point of the cell. Changes are from the same cell with no dopant, and an edge's own shift is against the mean potential at the cores of the host's atoms beyond the dopant's neighbours. A share on an atom is that of the weight within all the atoms' spheres. Carriers count as free where over half of their orbital (or 35%, if that gives a whole number of them) lies on the host's few states nearest the edge, or nearly all on its nearest dozen, and the edge itself holds some. Two filled orbitals that share one such state evenly count as one. The plane waves reach 430 eV, with the PAW files O_GW, Sn_d, Zn_GW and Zr_sv. The array folds host states near the conduction edge onto each other, and the dopant's self-consistent potential mixes them. The scattering potential is the root-mean-square matrix element between those that first become nearly level, about 1.11 eV from the edge and 0.63 Å⁻¹ apart, times the cell's volume. Where a second band is nearly level at the same wavevector, the mean includes the element with it too, which may be zero by symmetry. In the Born approximation the rate of scattering between them goes as its square. It isn't a mobility, and says nothing of scattering between other states. It's left out where the dopant mixes them strongly with further levels. Levels are from the doped cell's valence edge, and their ranges are over the k-points that were run. The dopant's own are the states with over a quarter of their weight on it, within the energies that were looked at.", "known_error": "It missed our check on the differences between one host's dopants. In our tests on F in ZnO and Al in Si, a cutoff of 620 eV with finer grids moved the meta-GGAs' change of gap, Fermi level and mass by at most 1%. For Al in 54 atoms of Si, a finer k-mesh moved HSE06's by 3%, 1% and under 1%. The array's shape matters. For 147 dopants in two shapes of cell, scaled to one concentration, r²SCAN's change of gap differed by a median of 0.012 eV (28% of it), and for one in ten by over 0.04 eV, or more than its own size.", "r²SCAN, a meta-GGA": {"k_mesh": "3×3×3, through Γ", "spin": "It was run without spin.", "outcome": "It gives no free carriers.", "undoped_gap_eV": 2.006, "gap_change_eV": 0.088, "conduction_edge": {"shift_eV": 0.084, "weight_kept_percent": 97, "on_the_dopant_percent": 0.4}, "valence_edge": {"shift_eV": -0.005, "weight_kept_percent": 99, "on_the_dopant_percent": 0.0}, "gap_between_the_cell's_filled_and_empty_bands_at_the_k_points_run_eV": 2.086, "conduction_band_at_the_level_that_one_electron_for_each_dopant_would_reach": {"slope_over_the_undoped_band's": 0.99, "with_only_the_seven_nearest_put_down_to_the_array": 0.99, "with_the_array's_own_slowing": 0.97, "weight_kept_percent": 97, "on_the_dopant_percent": 0.2, "on_the_replaced_atom_when_undoped_percent": 1.3}, "scattering_potential_for_electrons_eV_ang3": 55.0, "dopant's_own_levels": [{"shell": "d", "lies": "in the conduction band", "mean_eV": 5.18, "range_eV": [4.78, 5.49], "filled_percent": 0, "on_the_dopant_percent": 47}], "energies_looked_at_eV": [-1.2, 5.6]}, "TASK, a meta-GGA made for band gaps": {"k_mesh": "3×3×3, through Γ", "spin": "It was run without spin.", "outcome": "It gives no free carriers.", "undoped_gap_eV": 2.894, "gap_change_eV": 0.092, "conduction_edge": {"shift_eV": 0.087, "weight_kept_percent": 97, "on_the_dopant_percent": 0.3}, "valence_edge": {"shift_eV": -0.005, "weight_kept_percent": 99, "on_the_dopant_percent": 0.0}, "gap_between_the_cell's_filled_and_empty_bands_at_the_k_points_run_eV": 2.977, "conduction_band_at_the_level_that_one_electron_for_each_dopant_would_reach": {"slope_over_the_undoped_band's": 1.0, "with_only_the_seven_nearest_put_down_to_the_array": 0.99, "with_the_array's_own_slowing": 0.97, "weight_kept_percent": 97, "on_the_dopant_percent": 0.2, "on_the_replaced_atom_when_undoped_percent": 1.5}, "scattering_potential_for_electrons_eV_ang3": 64.0, "dopant's_own_levels": [{"shell": "d", "lies": "in the conduction band", "mean_eV": 5.76, "range_eV": [5.34, 6.06], "filled_percent": 0, "on_the_dopant_percent": 55}], "energies_looked_at_eV": [-1.2, 6.5]}, "LAK, a meta-GGA made for gaps and bonding": {"k_mesh": "3×3×3, through Γ", "spin": "It was run without spin.", "outcome": "It gives no free carriers.", "undoped_gap_eV": 2.267, "gap_change_eV": 0.087, "conduction_edge": {"shift_eV": 0.082, "weight_kept_percent": 97, "on_the_dopant_percent": 0.3}, "valence_edge": {"shift_eV": -0.005, "weight_kept_percent": 99, "on_the_dopant_percent": 0.1}, "gap_between_the_cell's_filled_and_empty_bands_at_the_k_points_run_eV": 2.345, "conduction_band_at_the_level_that_one_electron_for_each_dopant_would_reach": {"slope_over_the_undoped_band's": 0.99, "with_only_the_seven_nearest_put_down_to_the_array": 0.99, "with_the_array's_own_slowing": 0.97, "weight_kept_percent": 97, "on_the_dopant_percent": 0.2, "on_the_replaced_atom_when_undoped_percent": 1.4}, "scattering_potential_for_electrons_eV_ang3": 55.0, "dopant's_own_levels": [{"shell": "d", "lies": "in the conduction band", "mean_eV": 5.28, "range_eV": [4.87, 5.52], "filled_percent": 0, "on_the_dopant_percent": 62}], "energies_looked_at_eV": [-1.2, 5.9]}, "no_result": {"HSE06": "It wasn't run in this cell."}, "agreement": "The methods agree on the number of free carriers. At the undoped lattice the gap widens in r²SCAN, TASK and LAK."}, "run_times": ["PBEsol relaxation of a doped cell in VASP, 6 runs (56 atoms): 264 to 667 s each on 8 vCPUs (AMD EPYC, Intel Xeon).", "r²SCAN relaxation of a doped cell in VASP, 3 runs (56 to 112 atoms): 1,390 to 4,773 s each on 32 vCPUs (AMD EPYC).", "r²SCAN bands of the doped cell in VASP (112 atoms): 3,471 s on 32 vCPUs (AMD EPYC).", "r²SCAN bands of the undoped cell in VASP (112 atoms): 1,622 s on 32 vCPUs (AMD EPYC).", "TASK bands of the doped cell in VASP (112 atoms): 2,890 s on 32 vCPUs (AMD EPYC).", "TASK bands of the undoped cell in VASP (112 atoms): 1,733 s on 32 vCPUs (Intel Xeon).", "LAK bands of the doped cell in VASP (112 atoms): 2,582 s on 32 vCPUs (Intel Xeon).", "LAK bands of the undoped cell in VASP (112 atoms): 1,839 s on 32 vCPUs (AMD EPYC).", "r²SCAN stress of the doped cell in VASP (112 atoms): 3,707 s on 32 vCPUs (AMD EPYC).", "r²SCAN stress of the undoped cell in VASP (112 atoms): 1,840 s on 32 vCPUs (Intel Xeon)."]}